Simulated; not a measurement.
{"formula": "K3GdSi2O7", "space_group": "P6_3/mcm", "property": "electronic permittivity and Born charges", "method": {"name": "HSE06 perturbation theory, with the ions held, on the structure from r²SCAN, in its magnetic order", "program": "dft", "known_error": "In our tests of HSE06 on 15 magnetic insulators, beside four in which it gave no value or didn't finish, the electronic permittivity was typically 6% from the measured one, and no crystal's mean error was much over 10%, except in two compounds of Eu, whose values were 20 and 51% too high."}, "notes": ["The indices and the reflectance, at normal incidence, hold well below the gap and above the vibrations, and the polarisability is by Clausius and Mossotti's relation. A single permittivity is a mean over directions, and the single index and the reflectance follow from the mean electronic permittivity. The principal indices are listed lowest first, and the birefringence is their spread.", "Tensors have x along a and y in the plane of a and b, and a Born tensor is that of the atom at its site's listed position, with a row for each direction of the field. An element's sites are numbered in the structure's order.", "The structure's stability wasn't tested in HSE06.", "The remaining notes are on the crystal's structure and ground state.", "The gap in r²SCAN is typically 20 to 30% too narrow, by our tests.", "r²SCAN can choose the wrong magnetic order, or give one to a crystal that really has none."], "caution": "The crystal's structure or ground state is in some doubt; see the notes after the results.", "structure": {"cell": {"a": 9.94, "c": 14.452}, "sites": [["K", "2b", 0, 0, 0], ["K", "4c", "1/3", "2/3", 0.25], ["K", "12k", 0.3314, 0, 0.0896], ["Gd", "2a", 0, 0, 0.25], ["Gd", "4d", "1/3", "2/3", 0], ["Si", "12k", 0.3411, 0, 0.6433], ["O", "6g", 0.595, 0, 0.25], ["O", "12k", 0.178, 0, 0.6463], ["O", "24l", 0.1543, 0.4761, 0.593]], "relaxed_in": "r²SCAN", "starting_structure": "a measured one from the Crystallography Open Database"}, "values": {"electronic_permittivity": 2.58, "refractive_index": 1.6, "principal_refractive_indices": [1.604, 1.605, 1.605], "birefringence": 0.002, "reflectance_below_the_gap": 0.054, "electronic_polarisability_Å3_per_formula_unit": 16.9, "electronic_permittivity_tensor": [[2.58, 0, 0], [0, 2.58, 0], [0, 0, 2.57]], "born_charges_e": [{"site": "K1", "mean": 1.19, "tensor": [[1.07, 0, 0], [0, 1.07, 0], [0, 0, 1.42]]}, {"site": "K2", "mean": 1.17, "tensor": [[1.09, 0.01, 0], [-0.01, 1.09, 0], [0, 0, 1.33]]}, {"site": "K3", "mean": 1.17, "tensor": [[1.2, 0, -0.08], [0, 1.29, 0], [-0.09, 0, 1.01]]}, {"site": "Gd1", "mean": 3.69, "tensor": [[3.47, 0, 0], [0, 3.47, 0], [0, 0, 4.14]]}, {"site": "Gd2", "mean": 4.01, "tensor": [[4.06, 0, 0], [0, 4.06, 0], [0, 0, 3.93]]}, {"site": "Si", "mean": 3.15, "tensor": [[3.09, 0, -0.31], [0, 3.14, 0], [-0.29, 0, 3.23]]}, {"site": "O1", "mean": -1.87, "tensor": [[-1.34, 0, 0], [0, -1.24, 0], [0, 0, -3.04]]}, {"site": "O2", "mean": -1.92, "tensor": [[-2.73, 0, 0.49], [0, -1.33, 0], [0.49, 0, -1.71]]}, {"site": "O3", "mean": -2.0, "tensor": [[-1.81, -0.61, 0.41], [-0.57, -2.35, 0.71], [0.38, 0.73, -1.84]]}]}, "ground_state": {"method": "r²SCAN", "program": "dft", "energy_above_hull_meV_per_atom": 0, "magnetic_order": "ferromagnetic", "kind_of_order_is_decided_in_this_method": false}, "notes_on_the_results": {"notes": ["The remaining notes are on the crystal's structure and ground state.", "The magnetic order is undecided, since the lowest states are too close to rank with confidence."]}, "run_times": {"this_property": ["HSE06 single point (78 atoms, 4 k-points, spin-polarised): 3.8 min on 16 vCPUs (Intel Xeon).", "HSE06 DFPT permittivity and Born charges with their ground state (78 atoms, 4 k-points, further k-points of its own for the field's response, spin-polarised): 13 min on 32 vCPUs (Intel Xeon).", "Together these used 8.1 vCPU-hours."]}}